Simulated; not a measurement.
{"formula": "CsFe(HPO4)F2", "space_group": "C222_1", "property": "piezoelectric response", "method": {"name": "r²SCAN+U (U = 2.5 eV on Fe), from the Berry phases and stresses of strained cells, the Born charges and the vibrations at Γ, at 0 K, with those charges from Berry phases, and with the electronic permittivity in HSE06, in its magnetic order", "program": "dft", "known_error": "In our tests of r²SCAN on three crystals like wurtzite, d₃₃ was 2 to 20% from the measured one, and a soft crystal's coefficients, or those whose electrons' and atoms' parts largely cancel, can be much further off; none of those tests was on a magnet."}, "notes": ["Perturbation theory here doesn't take r²SCAN with spin, so the electronic permittivity, on which k² and g rest in part, is HSE06's. In our tests HSE06's electronic permittivity was 5% below the measured one in MnO, and 7 to 25% below PBEsol+U's in four oxides. The H nuclei's zero-point motion is left out, and can change the response greatly where a hydrogen bond is short or a group of atoms turns easily.", "The coefficients are the independent ones of one domain, in Voigt's notation, with x along a and y in the plane of a and b. e is for a held strain, and d for a free crystal. Both change sign in the inverted crystal.", "The remaining notes are on the crystal's structure and ground state.", "In our tests on oxides, the gap in r²SCAN with a U missed measured ones by 0.5 eV on average, and was about as often too wide as too narrow.", "r²SCAN+U can choose the wrong magnetic order, or give one to a crystal that really has none."], "caution": "Some of these results are doubtful; see the notes after them.", "values": {"largest_longitudinal_e_C_per_m2": 0.01, "largest_longitudinal_d_pC_per_N": 0.1, "largest_shear_d_pC_per_N": null, "size_of_hydrostatic_d_pC_per_N": 0.0, "largest_longitudinal_g_mV_m_per_N": 0.8, "largest_thickness_coupling_k2_percent": 0.0, "largest_shear_thickness_coupling_k2_percent": 0.1, "largest_clamped_film_e31f_C_per_m2": 0.06, "largest_harvesting_figure_GPa": 0.05, "e_C_per_m2": {"e14": 0.05, "e25": 0.04, "e36": -0.06}, "d_pC_per_N": null, "elastic_constants_GPa": {"C11": 90.1, "C12": 31.0, "C13": 32.8, "C22": 68.6, "C23": 34.5, "C33": 102, "C44": 26.1, "C55": 34.6, "C66": 20.9}}, "structure": {"cell": {"a": 9.799, "b": 11.77, "c": 9.921}, "sites": [["Cs", "4a", 0.2307, 0, 0], ["Cs", "4b", 0, 0.2643, 0.25], ["Fe", "8c", 0.127, 0.3645, 0.8837], ["H", "8c", 0.1236, 0.0286, 0.6296], ["P", "8c", 0.1388, 0.2107, 0.6106], ["O", "8c", 0.044, 0.2976, 0.5456], ["O", "8c", 0.0662, 0.0923, 0.5948], ["O", "8c", 0.1646, 0.2353, 0.7597], ["O", "8c", 0.2255, 0.291, 0.0342], ["F", "4a", 0.5939, 0, 0], ["F", "4b", 0, 0.5592, 0.25], ["F", "8c", 0.2171, 0.0603, 0.3047]], "relaxed_in": "r²SCAN+U (U = 2.5 eV on Fe)", "starting_structure": "a calculated one from the Materials Cloud three-dimensional crystals database, as copied in the data set Massive Atomic Diversity"}, "ground_state": {"method": "r²SCAN+U", "program": "dft", "energy_above_hull_meV_per_atom": 0, "magnetic_order": "antiferromagnetic"}, "notes_on_the_results": {"notes": ["Strain coefficients, for a free crystal, as calculated but too unsure to count: d₁₄ = 2.0, d₂₅ = 1.1 and d₃₆ = −2.7 pC/N.", "The longitudinal e is largest in size along (x, y, z) = (0.58, 0.58, 0.58), at +0.01 C/m². Of that, −0.03 comes from the electrons with the atoms held, and +0.04 from the atoms' shifts.", "A plate's most nearly longitudinal thickness vibration has a coupling k² of under 0.1%, however the plate is cut. A shear thickness vibration's k² is up to 0.1%, with the normal along (x, y, z) = (0.71, 0.71, 0.00). Its motion is along (x, y, z) = (0.00, 0.00, 1.00), with an e of 0.04 C/m² in size and a stiffness at zero field of 30.4 GPa. The static permittivity along that normal is 10.0.", "In a film that its substrate holds in the plane, the transverse coefficient e₃₁,f, which is the charge on its faces for a stretch in the plane, is up to 0.06 C/m² in size, with the film's normal along (x, y, z) = (0.47, 0.35, 0.81). With that normal, e₃₁,f is −0.06 C/m² for a stretch along (x, y, z) = (0.54, 0.62, −0.57), against +0.05 for one across that. Of the −0.06, 0.00 comes from the electrons with the atoms held, and −0.06 from the atoms' shifts, to which the vibration at 203 cm⁻¹ (46% F, 39% Fe and 13% O, by kinetic energy) gives −0.07. The harvesting figure e₃₁,f²/ε is up to 0.05 GPa, with the normal along (x, y, z) = (0.46, 0.28, 0.85), where the film's relative permittivity is 8.3.", "The strain coefficients d are too unsure to count one by one, since together they would change by more than a quarter with C₁₁, C₂₂, … C₆₆ each 1 GPa stiffer and the vibrations stiffer by their likely error. Most of that change comes from the vibrations, the lowest of which is at 20 cm⁻¹. So stiffened, the largest shear coefficient would be 1.6 pC/N. The largest longitudinal d is less sensitive, and is 0.1 pC/N in size, with the field along (x, y, z) = (0.58, 0.58, 0.58). A plate's largest voltage coefficient g is less sensitive, and is 0.8 mV m/N in size, with the field along (x, y, z) = (0.59, 0.54, 0.60). The crystal isn't polar, so an equal pressure on all sides gives no polarisation.", "No total e here reaches 0.1 C/m², and two programs' values can differ by 0.02 C/m², so e and the figures that follow from it are rough.", "Those oversensitive figures came out as follows: the largest shear coefficient 2.7 pC/N.", "For comparison, the crystal was relaxed again and calculated wholly in PBEsol, with a U of 3.5 eV on Fe. Its volume there is 0.4% smaller. Its gap on the k-mesh is then 2.52 eV. That gives a largest longitudinal e of 0.01 C/m² and d of 0.3 pC/N. That relaxation, and any run in PBEsol with phonons or Berry phases, count in this record's times, but not in its values."]}, "run_times": {"this_property": ["r²SCAN+U finite-difference Γ-point phonons with their ground state (80 atoms, 8 k-points, spin-polarised): 25 min on 16 vCPUs (AMD EPYC).", "r²SCAN+U single point with Berry-phase polarisation, 68 runs (80 atoms, spin-polarised): from 37 s to 2.2 min (both of those: 18 k-points) on 16 vCPUs, summing to 81 min.", "HSE06 single point (80 atoms, 4 k-points, spin-polarised): 1.9 min on 16 vCPUs (AMD EPYC).", "HSE06 DFPT permittivity and Born charges with their ground state (80 atoms, 4 k-points, further k-points of its own for the field's response, spin-polarised): 15 min on 32 vCPUs (AMD EPYC).", "PBEsol+U single point, 2 runs (80 atoms, spin-polarised): 14 s (8 k-points) and 43 s (36 k-points) on 16 vCPUs (AMD EPYC).", "PBEsol+U relaxation (80 atoms, 8 k-points, spin-polarised, 7 steps): 36 s on 16 vCPUs (Intel Xeon).", "PBEsol+U single point with band energies, 2 runs (80 atoms, 36 k-points, spin-polarised): 1.9 min (bands at 22 k-points) and 3.9 min (bands at 47 k-points) on 16 vCPUs (AMD EPYC).", "PBEsol+U DFPT Γ-point phonons, permittivity and Born charges with their ground state (80 atoms, 3×3×3 k-mesh, further k-points of its own for the field's response, spin-polarised): 30 min on 16 vCPUs (AMD EPYC).", "PBEsol+U single point with Berry-phase polarisation, 7 runs (80 atoms, 3×3×3 k-mesh, spin-polarised): 25 s to 1.7 min each on 16 vCPUs, summing to 4.8 min.", "Together these used 48 vCPU-hours."]}}